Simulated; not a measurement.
{"material": "amorphous Ta₇₅La₂₅ oxide", "nominal_atomic_percent": {"La": 7.69, "O": 69.23, "Ta": 23.08}, "how_its_cells_were_made": "The learned potential PET-MAD-S 1.6 cooled 6 melts of about 104 atoms (starting temperature 3900 to 4400 K) at 86 to 96 K/ps, with its pressure corrected to DFT's, to 45% of their starting temperature, and then to 300 K in a few ps. VASP, in r²SCAN+rVV10 without spin, then relaxed each glass's atoms and volume at 0 K. Springs kept the hot anions from pairing. So fast a quench leaves more disorder than a real glass has, and the composition may really crystallise or unmix.", "cell": "Number 4 of 6. One cell's values scatter about the glass's.", "atoms_in_the_cell": {"La": 8, "O": 72, "Ta": 24}, "structure": {"method": "A learned potential's quench, last relaxed in r²SCAN+rVV10 by our DFT code.", "cubic_cell_side_angstrom": 11.367, "positions_angstrom": {"La": [[2.4, 6.83, 6.11], [9.81, 5.6, 6.65], [10.93, 5.91, 10.18], [10.28, 0.77, 7.75], [5.73, 5.2, 2.95], [5.07, 3.63, 6.49], [11.08, 9.25, 3.49], [2.26, 11.0, 1.26]], "O": [[8.75, 5.49, 8.82], [11.13, 4.37, 2.16], [8.39, 1.97, 0.76], [10.5, 0.23, 0.89], [7.81, 7.5, 6.53], [4.54, 10.53, 6.2], [2.17, 7.95, 8.12], [6.92, 6.66, 1.43], [0.13, 6.98, 3.02], [1.38, 4.18, 10.56], [5.66, 8.27, 7.57], [10.95, 7.27, 7.8], [6.01, 0.43, 4.32], [4.95, 3.14, 3.85], [8.07, 8.2, 9.35], [8.79, 10.12, 4.03], [0.01, 4.42, 8.29], [10.06, 3.45, 11.06], [3.22, 1.1, 10.86], [9.83, 11.0, 9.96], [9.46, 5.78, 0.75], [0.94, 8.68, 5.58], [4.17, 6.45, 1.16], [7.21, 4.31, 10.82], [8.62, 1.69, 9.31], [0.47, 9.35, 1.36], [6.8, 6.92, 4.43], [1.05, 11.15, 3.35], [5.96, 6.51, 9.96], [8.85, 7.66, 2.93], [9.2, 9.75, 7.19], [6.9, 9.68, 5.55], [6.45, 9.14, 3.04], [6.64, 3.34, 8.4], [1.98, 0.17, 6.05], [1.12, 10.65, 10.65], [3.67, 3.53, 10.93], [7.84, 0.9, 6.68], [0.79, 5.09, 5.83], [5.77, 3.45, 1.32], [3.88, 1.76, 5.71], [4.62, 5.72, 5.34], [5.07, 1.37, 7.87], [2.34, 2.04, 3.67], [6.16, 5.61, 7.4], [8.99, 9.05, 0.66], [11.21, 2.39, 3.79], [0.1, 8.41, 10.15], [1.17, 6.38, 0.48], [0.41, 10.15, 8.04], [5.9, 8.84, 0.26], [8.45, 1.6, 3.94], [8.24, 4.24, 2.55], [0.14, 1.71, 9.84], [4.44, 8.18, 5.07], [7.06, 4.05, 4.99], [2.98, 4.65, 7.22], [3.26, 8.81, 10.69], [2.36, 2.29, 8.38], [10.6, 11.34, 5.46], [1.26, 2.04, 0.97], [3.0, 10.66, 8.6], [9.63, 5.23, 4.33], [9.9, 7.97, 5.33], [6.09, 1.45, 10.5], [3.81, 10.7, 3.5], [9.41, 3.29, 6.14], [3.36, 6.22, 10.15], [4.3, 1.24, 1.86], [6.91, 10.77, 8.7], [0.57, 2.23, 6.38], [2.54, 4.36, 2.08]], "Ta": [[10.1, 5.95, 2.6], [7.82, 0.18, 4.97], [2.6, 5.31, 0.29], [8.5, 3.87, 0.69], [8.17, 8.32, 4.66], [1.14, 3.11, 2.46], [4.63, 7.41, 10.96], [1.93, 2.34, 10.21], [5.11, 9.82, 4.47], [1.87, 9.3, 9.38], [10.68, 9.78, 11.26], [0.69, 0.94, 4.8], [7.0, 5.12, 9.11], [7.32, 8.41, 1.43], [6.79, 1.29, 8.76], [7.47, 9.06, 7.97], [10.98, 8.87, 6.92], [4.22, 1.51, 3.84], [4.84, 2.24, 0.33], [8.69, 3.45, 4.46], [3.51, 0.36, 7.15], [9.85, 1.39, 10.95], [5.84, 7.01, 6.14], [1.29, 3.81, 7.14]]}}, "density": {"method": "The volume that VASP's r²SCAN+rVV10 gave after the learned potential's quench.", "known_error": "It was 4% from the measured density (root mean square) in 45 oxide glasses and dense films.", "g_per_cm3": 7.47}, "thermal_conductivity": {"method": "Calculated by the harmonic theory of Allen and Feldman, in r²SCAN+rVV10 without spin, by our plane-wave PAW DFT code. That relaxed the cell's atoms again at its volume, to 0.003 eV/Å, and found its force constants by perturbation theory, at 500 eV and Γ. They were interpolated to 4×4×4 wavevectors, with the long-ranged forces of the Born charges. A mode's diffusivity sums its couplings to the others by the heat flux, and we gave that sum's delta function a Gaussian's standard deviation of 1 meV, which is four spacings of the lower half of the modes. The modes have Bose–Einstein statistics, and the structure is frozen at every temperature. Anharmonicity, the long free paths of sound waves, any electrons' heat and a film's interfaces are left out.", "known_error": "It usually reads low, and it failed its check on films. For about 55 bulk oxide glasses at room temperature, it gave a median 0.8 of the measured value, and 0.65 to 1.1 for eight in ten. About a quarter of those were measured as diffusivities, which we multiplied by our own heat capacities. For 19 oxide and nitride films the median was 0.8 too, but that range was 0.5 to 1.6, and it predicted the changes between one laboratory's films no better than assuming none. In–Zn and In–Ga–Zn oxides read 0.45 to 0.75, and no oxide of Hf or Zr could be checked. Other temperatures are nearly unchecked, and the cold values can be much lower still, as Si₃N₄'s was at 100 K.", "cautions": ["Some of these results are doubtful; see the notes after them."], "at_300_k_w_per_m_k": 0.652, "along_x_y_and_z_at_300_k_w_per_m_k": [0.646, 0.696, 0.614], "by_temperature_w_per_m_k": {"100 K": 0.349, "150 K": 0.466, "200 K": 0.55, "250 K": 0.609, "300 K": 0.652, "400 K": 0.706, "500 K": 0.737, "600 K": 0.756}, "notes_on_the_results": {"cautions": ["In this cell, some interpolated modes away from Γ are imaginary, and are left out."]}}, "dielectric_response": {"method": "Perturbation theory in r²SCAN+rVV10 by our DFT code, on a shifted 2×2×2 mesh, with the ions' part from the harmonic modes at Γ. One soft mode can dominate that part in a cell.", "known_error": "These weren't themselves checked against measurements. In 356 oxide cells both constants were a median 2% above those of a method in VASP, whose static constant erred by about 25% against measured oxides. That one was 1.6 to 1.8 times too high for five of nine films with much La or Zr, and only 0.4 to 0.6 of the four highest measured constants, those of Nb₂O₅, SrTa₂O₆, LaLuO₃ and a bismuth borate.", "electronic_dielectric_constant": 4.2, "static_dielectric_constant": 20.7, "mean_born_charges_e": {"La": 4.45, "O": -2.42, "Ta": 5.79}}, "run_times": ["r²SCAN+rVV10 relaxation, perturbation theory with a field and Allen–Feldman sums in our DFT code (104 atoms): 644 s on 16 vCPUs (AMD EPYC)."]}